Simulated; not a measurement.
{"formula": "NdRhGe2", "space_group": "Cmcm", "property": "plasma frequency and Fermi velocity", "method": {"name": "r²SCAN", "program": "Our DFT code and BoltzTraP2 26.3.1", "known_error": "In our tests on 28 metals, its plasma frequencies missed the measured ones by 13% in the median and were mostly too high, most of all in the magnets Fe and FeSn, at 1.7 and 2.6 times the measured."}, "notes": ["BoltzTraP2 interpolated the bands from 1519 irreducible k-points. The sums over the Fermi surface are at 300 K, without spin–orbit coupling. The plasma frequency is Drude's, unscreened. All electrons are taken to have one mean free path λ, which isn't calculated. Correlations that make electrons heavier are left out.", "The remaining notes are on the crystal's structure and ground state.", "Nd is calculated as trivalent, with its 4f electrons held in the core, so their moment and levels are left out. Its PAW file is pslibrary's, regenerated with an added f projector that was set by agreement with VASP."], "caution": "The crystal's structure or ground state is in some doubt; see the notes after the results.", "values": {"plasma_frequency_eV": 4.92, "rms_fermi_velocity_1e5_m_per_s": 6.57, "resistivity_times_mean_free_path_1e-16_ohm_m2": 14.1, "lowest_plasma_frequency_eV": 2.83, "highest_plasma_frequency_eV": 6.01, "resistivity_times_mean_free_path_along_best_axis_1e-16_ohm_m2": 9.69, "resistivity_times_mean_free_path_along_worst_axis_1e-16_ohm_m2": 38.6}, "structure": {"cell": {"a": 4.329, "b": 17.004, "c": 4.347}, "sites": [["Nd", "4c", 0, 0.1077, 0.25], ["Rh", "4c", 0, 0.3194, 0.25], ["Ge", "4c", 0, 0.4598, 0.25], ["Ge", "4c", 0, 0.7493, 0.25]], "relaxed_in": "r²SCAN", "starting_structure": "a calculated one from the Materials Project"}, "ground_state": {"method": "r²SCAN", "program": "our DFT code", "energy_above_hull_meV_per_atom": 0, "magnetic_order_without_4f_moments": "none"}, "notes_on_the_results": {"notes": ["The plasma frequency is 6.01 eV along c, 5.34 along a and 2.83 along b, with a root mean square of 4.92. On their own k-mesh, these sums have 0.43 states per eV and atom at the Fermi level.", "The resistivity times λ is 9.69 × 10⁻¹⁶ Ω m² along c, 11.9 along a and 38.6 along b, with a harmonic mean of 14.1.", "The remaining notes are on the crystal's structure and ground state.", "Learned potentials relaxed some other structures of this formula and put them higher, and DFT didn't calculate them, so one may still be lower."]}, "run_times": {"this_property": ["Our DFT code, r²SCAN single point with band energies (8 atoms, 270 k-points, bands at 112 k-points): 26 s on 4 vCPUs (AMD EPYC).", "Our DFT code, r²SCAN single point with band energies, 6 runs (8 atoms, 270 k-points): from 11 s (bands at 224 k-points) to 30 s (bands at 1,519 k-points) on 16 vCPUs (AMD EPYC), summing to 97 s.", "BoltzTraP2, band interpolation and Boltzmann transport, 4 runs (8 atoms, 5 bands): from 6 s (112 irreducible k-points) to 17 s (1,519 irreducible k-points) on 4 vCPUs (AMD EPYC), summing to 37 s.", "Together these used 30 vCPU-minutes."]}}